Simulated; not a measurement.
{"formula": "Co5Pt4", "space_group": "I4/mmm", "property": "relaxed structure and formation energy", "method": {"name": "r²SCAN", "program": "dft", "known_error": "On magnetic metals in our tests, it missed measured formation enthalpies by 0.08 eV per atom and volumes by 2% on average. Its competing phases and elements may have used any of our builds. Put on one zero, their energies agreed within 0.13 meV per atom in nine of ten, but about one magnetic run in fifty ended in another state."}, "notes": ["A learned potential took the relaxation's first steps, and DFT finished it. No distortion of lower symmetry was looked for, except any that an order of spins or orbitals brings, so the crystal may be unstable against one.", "The values with spin–orbit coupling rest on a further run, with no atom moved and the spins started along c. All the others leave it out.", "The hull is built from a list of measured and predicted phases of these elements, in the same method. Most of those were relaxed by a learned potential and then loosely by DFT, which in a few left the potential's cell as it was.", "In our tests the cohesive energies of 22 transition metals missed by 0.4 eV per atom on average, and a compound carries its elements' errors in proportion.", "The states at the Fermi level are averaged over about 0.1 eV.", "A label such as Co1 counts that element's sites, in the structure's order.", "The formation energy is relative to ferromagnetic fcc Co (lower in r²SCAN than its usual form) and fcc Pt.", "r²SCAN puts the magnetic metals Cr, Fe and Co too low in energy beside many of their compounds, so one that has been made can seem unstable, most of all where that element is among its competing phases. In our tests, the formation energies of CoSb, Co₂P, Zr₂Co, HfCo₂, FeGe, FeSi and Cr₃Si lay about 0.1 to 0.2 eV per atom above measured ones, but those of Pt's alloys with Cr or Fe (CrPt₃, FePt, FePt₃ and Fe₃Pt) lay about as far below.", "r²SCAN can give a metal moments that are too large, or that the real one lacks, and can choose the wrong order."], "structure": {"cell": {"a": 7.953, "c": 3.73}, "sites": [["Co", "2a", 0, 0, 0], ["Co", "8i", 0.3492, 0, 0], ["Pt", "8h", 0.3337, 0.3337, 0]], "relaxed_in": "r²SCAN", "before_relaxation": {"source": "a calculated one from the Alexandria database", "space_group": "I4/mmm", "cell": {"a": 8.042, "c": 3.694}, "sites": [["Co", "2a", 0, 0, 0], ["Co", "8i", 0.3458, 0, 0], ["Pt", "8h", 0.334, 0.334, 0]]}}, "values": {"formation_energy_eV_per_atom": -0.072, "energy_above_hull_meV_per_atom": 61, "cohesive_energy_eV_per_atom": 5.22, "band_gap_eV": 0.0, "states_at_fermi_level_per_eV_per_atom": 0.56, "unenhanced_sommerfeld_coefficient_mJ_per_K2_per_mol_of_atoms": 1.31, "density_g_per_cm3": 15.13, "volume_Å3_per_atom": 13.11, "magnetic_order": "ferromagnetic", "kind_of_order_is_decided_in_this_method": true, "net_moment_μB_per_formula_unit": 11.38, "formation_energy_with_spin_orbit_eV_per_atom": -0.065, "band_gap_with_spin_orbit_eV": 0.0, "states_at_fermi_level_with_spin_orbit_per_eV_per_atom": 0.63, "dimensions_of_bonding": 3, "is_polar": false, "nearest_neighbours_Å": {"Co–Co": 2.4, "Co–Pt": 2.64}, "neighbours": {"Co1": "8 Pt at 2.64 Å and 4 Co at 2.78 Å [cuboctahedron]", "Co2": "6 Co (1 at 2.40, 4 at 2.52 and 1 at 2.78 Å) and 6 Pt (2 at 2.66 and 4 at 2.71 Å) [cuboctahedron]", "Pt": "8 Co (2 at 2.64, 2 at 2.66 and 4 at 2.71 Å) and 4 Pt (2 at 2.64 and 2 at 2.65 Å) [cuboctahedron]"}, "lowest_mixture_of_other_formulas": [{"formula": "Co3Pt", "space_group": "P6_3/mmc", "share_of_atoms": 0.533, "formation_energy_eV_per_atom": -0.117, "structure_is_from": "the Materials Project"}, {"formula": "CoPt2", "space_group": "I4/mmm", "share_of_atoms": 0.467, "formation_energy_eV_per_atom": -0.152, "structure_is_from": "Alexandria"}], "energy_above_that_mixture_meV_per_atom": 61}, "notes_on_the_results": {"notes": ["Another structure of this formula, one from Alexandria in space group I4/mmm too but with its atoms arranged differently, lies 39 meV per atom below the crystal. That structure has a formation energy of −0.111 eV per atom and 13.0 Å³ per atom, and is listed with 9 atoms in its primitive cell. On its own mesh of k-points, that structure's gap is zero in r²SCAN."]}, "run_times": {"relaxation_and_ground_state": ["The learned potential PET-OMat, first guess at the structure, which DFT may not use (9 atoms): 13 s on 4 vCPUs (AMD EPYC).", "r²SCAN single point, 7 runs (9 atoms): from 9 s (375 k-points, light settings) to 35 s (375 k-points, spin-polarised, light settings) on 4 vCPUs (AMD EPYC), summing to 2.3 min.", "r²SCAN single point, 10 runs (spin-polarised): from 11 s to 83 s (both of those: 18 atoms, 192 k-points, light settings) on 16 vCPUs (AMD EPYC), summing to 4.6 min.", "r²SCAN relaxation, 5 runs (spin-polarised): from 15 s (9 atoms, 320 k-points, 7 steps) to 2.4 min (36 atoms, 80 k-points, 8 steps) on 16 vCPUs (AMD EPYC), summing to 4.2 min.", "r²SCAN single point with band energies (9 atoms, 1,029 k-points, bands at 229 k-points, spin-polarised): 23 s on 16 vCPUs (AMD EPYC).", "r²SCAN single point with density of states (9 atoms, 192 k-points, 1,536-point k-mesh for the density of states, spin-polarised): 14 s on 16 vCPUs (AMD EPYC).", "r²SCAN+SOC single point with density of states (9 atoms, 192 k-points, 1,536-point k-mesh for the density of states): 32 s on 16 vCPUs (AMD EPYC).", "Together these used 2.8 vCPU-hours."]}}